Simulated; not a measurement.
{"formula": "CaInGaO4", "space_group": "Cmcm", "property": "relaxed structure and formation energy", "method": {"name": "r²SCAN", "program": "dft", "known_error": "On oxides and halides in our tests, it missed measured formation enthalpies by 0.07 eV per atom and volumes by 1% on average. Its competing phases and elements may have used any of our builds. Put on one zero, their energies agreed within 0.13 meV per atom in nine of ten, but about one magnetic run in fifty ended in another state."}, "notes": ["A learned potential took the relaxation's first steps, and DFT finished it. No distortion of lower symmetry was looked for, except any that an order of spins or orbitals brings, so the crystal may be unstable against one.", "The hull is built from a list of measured and predicted phases of these elements, in the same method. Most of those were relaxed by a learned potential and then loosely by DFT, which in a few left the potential's cell as it was.", "A label such as O1 counts that element's sites, in the structure's order.", "The formation energy is relative to fcc Ca, tetragonal In, α-Ga and O₂ molecules.", "Our list of phases has no other structure of this formula, so none was compared.", "The gap of an oxide of Zn, Cd, In or tetravalent Sn in r²SCAN is often half the real one."], "values": {"formation_energy_eV_per_atom": -2.27, "energy_above_hull_meV_per_atom": 95, "cohesive_energy_eV_per_atom": 4.94, "band_gap_eV": 2.02, "gap_is_direct": true, "least_direct_gap_eV": 2.02, "density_g_per_cm3": 4.97, "volume_Å3_per_atom": 13.77, "magnetic_order": "none", "dimensions_of_bonding": 3, "is_polar": false, "nearest_neighbours_Å": {"Ga–O": 1.83, "In–O": 2.04, "Ca–O": 2.33}, "neighbours": {"Ca": "6 O (2 at 2.33 and 4 at 2.35 Å) [CaO₆ octahedron]", "In": "4 O (2 at 2.04 and 2 at 2.13 Å) [InO₄, with angles of 81, 111 and 123°]", "Ga": "4 O (2 at 1.83 and 2 at 1.88 Å) [GaO₄ tetrahedron, angles 94 to 113°]", "O1": "1 Ga at 1.83 Å, 1 In at 2.04 Å (Ga–O–In 116°) and 1 Ca at 2.33 Å", "O2": "1 Ga at 1.88 Å, 1 In at 2.13 Å and 2 Ca at 2.35 Å"}, "shortest_distances_of_other_pairs_Å": {"In–Ga": 2.89, "Ca–Ca": 3.29, "Ca–In": 3.69, "Ca–Ga": 3.74}, "lowest_mixture_of_other_formulas": [{"formula": "Ca3Ga4O9", "space_group": "Cmm2", "share_of_atoms": 0.571, "formation_energy_eV_per_atom": -2.57, "structure_is_from": "the Materials Project"}, {"formula": "CaIn2O4", "space_group": "Pnma", "share_of_atoms": 0.25, "formation_energy_eV_per_atom": -2.264, "structure_is_by_analogy": true}, {"formula": "In2O3", "space_group": "Ia-3", "share_of_atoms": 0.179, "formation_energy_eV_per_atom": -1.851, "structure_is_from": "the Materials Project"}], "energy_above_that_mixture_meV_per_atom": 95}, "structure": {"cell": {"a": 6.112, "b": 9.582, "c": 6.583}, "sites": [["Ca", "4a", 0, 0, 0], ["In", "4c", 0, 0.3445, 0.25], ["Ga", "4c", 0, 0.6466, 0.25], ["O", "8f", 0, 0.2428, 0.5227], ["O", "8g", 0.2262, 0.513, 0.25]], "relaxed_in": "r²SCAN", "before_relaxation": {"source": "a calculated one from the Alexandria database", "space_group": "Cmcm", "cell": {"a": 6.192, "b": 9.712, "c": 6.65}, "sites": [["Ca", "4a", 0, 0, 0], ["In", "4c", 0, 0.3455, 0.25], ["Ga", "4c", 0, 0.6466, 0.25], ["O", "8f", 0, 0.2424, 0.5225], ["O", "8g", 0.2268, 0.5132, 0.25]]}}, "notes_on_the_results": {"notes": ["Through its 6 O, Ca shares edges with 2 Ca, and corners with 6 In and 6 Ga. Through its 4 O, In shares an edge with 1 Ga, and corners with 6 Ca and 2 Ga. Through its 4 O, Ga shares an edge with 1 In, and corners with 6 Ca and 2 In.", "No moments survive from a start with parallel spins.", "The band gap is direct, at Γ."]}, "run_times": {"relaxation_and_ground_state": ["The learned potential PET-MAD, first guess at the structure, which DFT may not use (14 atoms): 14 s on 4 vCPUs (AMD EPYC).", "r²SCAN single point, 2 runs (14 atoms): 9 s (48 k-points, spin-polarised) and 13 s (192 k-points) on 4 vCPUs (AMD EPYC).", "r²SCAN relaxation (14 atoms, 48 k-points, 5 steps): 11 s on 4 vCPUs (AMD EPYC).", "r²SCAN single point with band energies, 2 runs (14 atoms, 48 k-points): 7 s (bands at 4 k-points) and 17 s (bands at 76 k-points) on 4 vCPUs (AMD EPYC).", "Together these used 4.7 vCPU-minutes."]}}